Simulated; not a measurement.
{"formula": "Ti2VSi6", "space_group": "C222", "property": "phonon-limited electrical resistivity", "method": {"name": "Harmonic phonons and their coupling to the electrons by linear response in r²SCAN, without spin–orbit coupling, and then the Boltzmann equation, whose result our own script scales to the converged plasma energy", "program": "dft", "known_error": "In our tests it gave 0.35 to 1.6 times the measured resistivities of 37 compounds, and typically 0.85 times."}, "notes": ["The mesh of phonons stands for a supercell 11 Å wide. The electrons' smearing of 0.4 eV, with which the phonons were calculated, can hide a weak charge-density wave. For the sums over the Fermi surface, the phonons and their coupling were interpolated onto a much denser mesh.", "The resistivity that is given without an axis is the inverse of the conductivity's mean over directions, the mean free path is a mean too, and the plasma energy a root mean square.", "In our tests on 20 superconductors, λ in r²SCAN was typically 1.5 times the value inferred from experiment."], "caution": "Some of these results are doubtful; see the notes after them.", "values": {"resistivity_300K_microohm_cm": 14, "resistivity_by_axis_300K_microohm_cm": {"a": 14, "b": 13, "c": 16}, "resistivity_rise_300K_percent_per_K": 0.43, "resistivity_77K_microohm_cm": 0.84, "resistivity_of_8nm_wire_along_best_of_three_axes_300K_microohm_cm": 28, "current_weighted_mean_free_path_300K_nm": 14, "drude_lifetime_300K_fs": 20, "electronic_thermal_conductivity_by_wiedemann_franz_300K_W_per_m_K": 52, "plasma_energy_eV": 4.2, "plasma_energy_by_axis_eV": {"a": 4.3, "b": 4.4, "c": 3.8}, "root_mean_square_fermi_speed_1e6_m_per_s": 0.54, "states_of_both_spins_at_fermi_level_per_eV_per_atom": 0.31, "electron_phonon_coupling_lambda": 0.25, "transport_electron_phonon_coupling": 0.24, "phonon_energy_below_which_half_of_the_transport_coupling_lies_meV": 33, "phonon_energy_below_which_half_of_the_resistivity_at_77K_lies_meV": 28}, "structure": {"cell": {"a": 4.636, "b": 8.073, "c": 6.471}, "sites": [["Ti", "4k", 0.25, 0.25, 0.6658], ["V", "2a", 0, 0, 0], ["Si", "4g", 0, 0.3359, 0], ["Si", "8l", 0.2423, 0.4211, 0.3298]], "relaxed_in": "r²SCAN", "starting_structure": "a calculated one from the Alexandria database"}, "ground_state": {"method": "r²SCAN", "program": "dft", "energy_above_hull_meV_per_atom": 27, "magnetic_order": "none"}, "notes_on_the_results": {"notes": ["In μΩ cm, the resistivity is 1207 times the transport coupling, λ_tr, over the square of the plasma energy in eV, times 0.86 for how fully 300 K excites the phonons, and times 0.98 for the rest: the current favours the states that scatter least, and the bands change within kT of the Fermi level. The rise with temperature and the value at 77 K are by Ziman's formula, which at 77 K lay 10 to 80% above the full Boltzmann equation in our tests.", "The wire is a square one along a, the best of three directions at right angles, whose walls scatter every electron diffusely. Wires in other directions may differ: in our two tests on cubic metals, they gave up to 7% more in NiAl, and about twice as much in ReO₃.", "The mean free path isn't scaled to the converged plasma energy, and its convergence with the mesh for the Fermi surface wasn't checked. With an eighth of the points on the mesh for the Fermi surface, the resistivity comes out within 1%, and the wire's differs by under 1%. The full mesh's density of states is within 3% of the converged one. The phonons' own mesh wasn't refined. At q = (0, 0, 0.5), q = (0, 1, 0.5) and q = (0.5, 0.5, 0.5) in the reciprocal axes of the cell that is given, where a distortion would double the primitive cell, the phonons are merely interpolated, so an instability there could be missed."]}, "run_times": {"this_property": ["r²SCAN single point, 2 runs (9 atoms): 9 s (90 k-points) and 27 s (756 k-points) on 4 vCPUs (Intel Xeon).", "r²SCAN relaxation (9 atoms, 320 k-points, 5 steps): 20 s on 16 vCPUs (Intel Xeon).", "r²SCAN DFPT electron–phonon coupling with its ground state, Boltzmann resistivity and Eliashberg equations (9 atoms, 432 k-points, 16-point q-mesh, 8,192-point fine k- and q-mesh): 55 min on 60 vCPUs (Intel Xeon).", "Together these used 55 vCPU-hours."]}}